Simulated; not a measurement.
{"material": "CuTe on Ge(001)", "family": "metallic compounds on silicon and germanium", "design": {"semiconductor": "Ge", "face": "(001)", "contact": "CuTe"}, "name": "CuTe on Ge(001)", "semiconductor": "Ge", "semiconductor_face": "(001)", "contact": "CuTe", "contact_structure": "relaxed from COD 1526237", "contact_space_group": "Pmmn", "spin": "none, so any magnetic order is left out", "terminating_element": null, "segregated_element": null, "method": "Periodic cells of alternating semiconductor and contact, each with two interfaces and its own orientation of the contact, which takes the strain. The learned potential PET-MAD chose each cell's endings and arrangement. Our DFT code then relaxed all but the semiconductor's middle in r²SCAN (PAW, 480 eV). A barrier joins r²SCAN's Fermi level to the bulk's HSE06 band edges through the electrostatic potential in that middle, with spin–orbit coupling in the valence edge. It and the interface energy are means of the cell's two interfaces. The interface energy is against the bulk semiconductor and the strained contact, whose strain energy is the learned potential's, at the chemical potentials given, which are in the middle of any range that is left free, and against the pure element for any added atoms. That with no reservoir has each cell at the potentials that favour it least, of those that the two crystals allow. A relaxation has settled once its forces are under 0.12 eV/Å and the next step promises under 0.03 eV, or once they are under 0.35 eV/Å and two steps have gained under 0.03 eV.", "check_against_measurements": {"summary": "This method failed its comparison with measurements on such contacts. Against published barriers of 12 compound contacts on Si and Ge, half of them sputtered nitrides and most with one reading, it was 0.30 eV off (root mean square). The difference between two contacts was 0.36 eV off, which is worse than the 0.26 eV of predicting none, and had the right sign in only 7 of 18 pairs that differ by 0.2 eV or more. Three of the nitrides, including the worst miss, had an amorphous layer at the interface, which the calculation lacks, but it fails without them too. SiGe and interface energies are unchecked. So these values are this method's, and aren't known to be a real contact's.", "properties": {}}, "known_limit": "In the comparison with measurements, six of the seven contacts on Ge whose electron barriers were calculated under 0.35 eV measure 0.49 to 0.60 eV. So a low calculated electron barrier on Ge, or a high one for holes, is probably not a real contact's.", "notes": ["with one cell, the barrier is that of the arrangement found, and another search could give a different one", "every interface is clean and at 0 K; the search lets the outer 3 to 4 Å of each crystal mix, which for a reactive metal can take up most or all of the contact, as that may be only 11 Å thick", "the search is short and can miss the lowest arrangement, and the barriers have no image lowering or band bending", "the k-mesh is shifted to leave out the zone's centre, so states at a band's very edge aren't sampled; a negative barrier means that the Fermi level lies in the band, and its size is rough", "VASP supplied the band edges' small steps from the k-mesh to the true extrema, and the spin–orbit shift"], "caution": "Some of these results are doubtful; see the notes after them.", "electron_barrier_eV": 0.33, "hole_barrier_eV": 0.32, "hse06_band_gap_eV": 0.65, "interface_energy_J_per_m2": 0.19, "interface_energy_with_no_reservoir_J_per_m2": 0.27, "values_are": "means over the cells", "cells_without_a_result": 0, "barrier_standard_error_eV": 0.14, "barrier_standard_error_is": "from the 0.14 eV by which such a contact's cells usually scatter", "chemical_potentials_against_the_elements_eV": {"Ge": 0.0, "Cu": -0.08, "Te": -0.08}, "cells": [{"contact_face": "(001)", "contact_strains_percent": [5.6, 0.7], "area_angstrom2": 96.6, "formula": "Cu28Ge105Te41", "electron_barrier_eV": 0.33, "hole_barrier_eV": 0.32, "interface_energy_J_per_m2": 0.19, "rough_electron_barriers_at_the_semiconductors_upper_and_lower_faces_from_the_field_in_its_middle_eV": [0.39, 0.27], "k_mesh": [4, 2, 1], "largest_force_eV_per_angstrom": 0.065, "relaxation_settled": true, "thickest_mixed_layer_angstrom": 0.0, "contact_atoms": 69, "contact_atoms_over_3.6_angstrom_from_the_semiconductors": 57, "structure_from_the_learned_potential": {"lattice_angstrom": [[-8.027, 0.0, 0.0], [-4.013, -12.04, 0.0], [-2.735, -0.144, 45.974]], "species": ["Te", "Te", "Te", "Te", "Te", "Te", "Te", "Te", "Te", "Te", "Te", "Te", "Te", "Ge", "Ge", "Ge", "Ge", "Ge", "Ge", "Ge", "Ge", "Ge", "Ge", "Ge", "Ge", "Ge", "Ge", "Ge", "Ge", "Ge", "Ge", "Ge", "Ge", "Ge", "Ge", "Ge", "Ge", "Ge", "Ge", "Ge", "Ge", "Ge", "Ge", "Ge", "Ge", "Ge", "Ge", "Ge", "Ge", "Ge", "Ge", "Ge", "Ge", "Ge", "Ge", "Ge", "Ge", "Ge", "Ge", "Ge", "Ge", "Ge", "Ge", "Ge", "Ge", "Ge", "Ge", "Ge", "Ge", "Ge", "Ge", "Ge", "Ge", "Ge", "Ge", "Ge", "Ge", "Ge", "Ge", "Ge", "Ge", "Ge", "Ge", "Ge", "Ge", "Ge", "Ge", "Ge", "Ge", "Ge", "Ge", "Ge", "Ge", "Ge", "Ge", "Ge", "Ge", "Ge", "Ge", "Ge", "Ge", "Ge", "Ge", "Ge", "Ge", "Ge", "Ge", "Ge", "Ge", "Ge", "Ge", "Ge", "Ge", "Ge", "Ge", "Ge", "Ge", "Ge", "Te", "Te", "Te", "Te", "Te", "Te", "Te", "Te", "Te", "Te", "Te", "Te", "Te", "Te", "Cu", "Cu", "Cu", "Cu", "Cu", "Cu", "Cu", "Cu", "Cu", "Cu", "Cu", "Cu", "Cu", "Cu", "Te", "Te", "Te", "Te", "Te", "Te", "Te", "Te", "Te", "Te", "Te", "Te", "Te", "Te", "Cu", "Cu", "Cu", "Cu", "Cu", "Cu", "Cu", "Cu", "Cu", "Cu", "Cu", "Cu", "Cu", "Cu"], "cartesian_positions_angstrom": [[-3.168, -4.431, -18.111], [-8.802, -7.822, -18.102], [-8.263, -2.7, -18.065], [-5.979, -6.118, -18.103], [-3.699, -9.541, -18.064], [-5.388, -0.97, -18.061], [-6.572, -11.292, -18.026], [-7.632, 0.001, -15.086], [-6.026, -8.296, -14.491], [-1.994, -3.727, -14.47], [-5.987, -3.787, -14.484], [-10.025, -8.192, -14.458], [-3.432, 0.012, -13.017], [-4.023, -8.084, -12.823], [-0.506, 0.01, -12.822], [-8.01, -8.047, -12.823], [-3.995, -3.972, -12.825], [-8.002, -3.932, -12.83], [-4.011, -6.026, -11.446], [-8.008, -5.992, -11.449], [-4.073, -10.067, -11.387], [-8.074, -1.952, -11.388], [-3.949, -1.993, -11.341], [-7.968, -10.028, -11.34], [-1.997, -6.024, -10.018], [-10.054, -10.098, -10.009], [-6.033, -1.926, -10.007], [-6.011, -6.0, -10.003], [-1.974, -2.034, -9.888], [-5.994, -9.996, -9.881], [-10.026, -8.049, -8.592], [-6.014, -3.974, -8.586], [-2.003, -4.055, -8.514], [-6.018, 0.008, -8.504], [-2.002, 0.003, -8.502], [-6.017, -7.974, -8.508], [-8.007, -4.018, -7.119], [-8.041, -8.017, -7.115], [-3.991, -8.014, -7.119], [-4.025, -4.015, -7.116], [-8.021, -12.036, -7.09], [-4.013, -12.036, -7.086], [-8.025, -6.016, -5.683], [-8.024, -2.013, -5.682], [-4.012, -6.016, -5.684], [-4.013, -2.01, -5.681], [-8.027, -10.023, -5.681], [-4.011, -10.019, -5.682], [-6.02, -10.033, -4.257], [-6.02, -6.02, -4.257], [-10.033, -10.033, -4.257], [-2.007, -6.02, -4.257], [-2.007, -2.007, -4.257], [-6.02, -2.007, -4.257], [-6.02, -8.027, -2.838], [-6.02, -4.013, -2.838], [-10.033, -8.027, -2.838], [-2.007, -4.013, -2.838], [-2.007, 0.0, -2.838], [-6.02, 0.0, -2.838], [-4.013, -12.04, -1.419], [-4.013, -8.027, -1.419], [-8.027, -12.04, -1.419], [-8.027, -8.027, -1.419], [-8.027, -4.013, -1.419], [-4.013, -4.013, -1.419], [-4.013, -10.033, 0.0], [-4.013, -6.02, 0.0], [-8.027, -10.033, 0.0], [-8.027, -6.02, 0.0], [-8.027, -2.007, 0.0], [-4.013, -2.007, 0.0], [-6.02, -2.007, 1.419], [-10.033, -10.033, 1.419], [-2.007, -2.007, 1.419], [-6.02, -10.033, 1.419], [-6.02, -6.02, 1.419], [-2.007, -6.02, 1.419], [-6.02, 0.0, 2.838], [-10.033, -8.027, 2.838], [-2.007, 0.0, 2.838], [-6.02, -8.027, 2.838], [-6.02, -4.013, 2.838], [-2.007, -4.013, 2.838], [-4.013, -4.013, 4.257], [-8.027, -12.04, 4.257], [-8.027, -4.013, 4.257], [-4.013, -12.04, 4.257], [-4.013, -8.027, 4.257], [-8.027, -8.027, 4.257], [-4.018, -2.009, 5.689], [-8.013, -10.032, 5.682], [-8.031, -2.008, 5.689], [-4.033, -10.033, 5.682], [-4.002, -6.019, 5.68], [-8.052, -6.02, 5.678], [-6.03, -6.063, 7.061], [-10.037, -9.987, 7.07], [-6.026, -2.014, 7.114], [-2.013, -2.02, 7.132], [-2.014, -5.976, 7.144], [-6.024, -10.068, 7.148], [-6.04, -4.087, 8.48], [-10.036, -11.982, 8.479], [-10.043, -8.0, 8.528], [-6.027, -8.028, 8.531], [-2.015, -0.048, 8.604], [-2.021, -3.984, 8.623], [-7.98, -0.021, 9.964], [-8.039, -8.014, 9.95], [-4.02, -8.007, 9.958], [-4.074, -0.032, 9.975], [-4.096, -4.033, 9.986], [-7.982, -4.027, 10.0], [-7.292, -1.995, 11.27], [-4.78, -2.017, 11.264], [-4.027, -10.038, 11.377], [-8.053, -10.04, 11.377], [-7.975, -6.047, 11.633], [-4.07, -6.034, 11.641], [-6.043, -10.001, 13.037], [-10.057, -10.033, 13.063], [-1.989, -3.688, 13.492], [-7.923, -1.946, 13.782], [-4.201, -2.104, 13.78], [-3.839, -10.578, 17.272], [-2.678, -0.269, 17.278], [-6.143, -7.13, 17.295], [-9.001, -8.853, 17.273], [-3.29, -5.411, 17.31], [-5.593, -1.987, 17.347], [-8.432, -3.709, 17.343], [-7.28, -5.435, 18.949], [-10.156, -7.143, 18.908], [-4.988, -8.86, 18.896], [-6.726, -0.244, 18.932], [-7.849, -10.578, 18.889], [-1.559, -1.977, 18.939], [-4.422, -3.7, 18.952], [-7.578, -8.005, 19.369], [-10.426, -9.714, 19.354], [-5.274, -11.438, 19.358], [-7.02, -2.848, 19.419], [-4.104, -1.105, 19.37], [-1.861, -4.569, 19.403], [-4.711, -6.281, 19.388], [-8.735, -6.299, 20.998], [-3.562, -8.014, 20.983], [-6.421, -9.722, 20.975], [-8.149, -1.099, 21.005], [-9.276, -11.426, 20.978], [-2.99, -2.829, 21.008], [-5.856, -4.565, 21.017], [-6.129, -7.14, 24.188], [-9.001, -8.877, 24.198], [-3.854, -10.576, 24.223], [-5.544, -1.955, 24.217], [-2.701, -0.243, 24.24], [-8.444, -3.665, 24.188], [-3.28, -5.405, 24.189], [-7.306, -5.414, 25.769], [-10.13, -7.126, 25.78], [-4.995, -8.849, 25.836], [-6.691, -0.241, 25.84], [-7.876, -10.579, 25.86], [-1.546, -1.966, 25.844], [-4.406, -3.688, 25.834], [-7.566, -7.991, 26.257], [-10.421, -9.721, 26.286], [-5.271, -11.424, 26.316], [-7.002, -2.826, 26.258], [-4.135, -1.11, 26.322], [-1.845, -4.545, 26.257], [-4.702, -6.271, 26.26]]}, "structure_relaxed_in_r2scan": {"lattice_angstrom": [[-8.027, 0.0, 0.0], [-4.013, -12.04, 0.0], [-2.745, -0.151, 46.057]], "species": ["Te", "Te", "Te", "Te", "Te", "Te", "Te", "Te", "Te", "Te", "Te", "Te", "Te", "Ge", "Ge", "Ge", "Ge", "Ge", "Ge", "Ge", "Ge", "Ge", "Ge", "Ge", "Ge", "Ge", "Ge", "Ge", "Ge", "Ge", "Ge", "Ge", "Ge", "Ge", "Ge", "Ge", "Ge", "Ge", "Ge", "Ge", "Ge", "Ge", "Ge", "Ge", "Ge", "Ge", "Ge", "Ge", "Ge", "Ge", "Ge", "Ge", "Ge", "Ge", "Ge", "Ge", "Ge", "Ge", "Ge", "Ge", "Ge", "Ge", "Ge", "Ge", "Ge", "Ge", "Ge", "Ge", "Ge", "Ge", "Ge", "Ge", "Ge", "Ge", "Ge", "Ge", "Ge", "Ge", "Ge", "Ge", "Ge", "Ge", "Ge", "Ge", "Ge", "Ge", "Ge", "Ge", "Ge", "Ge", "Ge", "Ge", "Ge", "Ge", "Ge", "Ge", "Ge", "Ge", "Ge", "Ge", "Ge", "Ge", "Ge", "Ge", "Ge", "Ge", "Ge", "Ge", "Ge", "Ge", "Ge", "Ge", "Ge", "Ge", "Ge", "Ge", "Ge", "Ge", "Te", "Te", "Te", "Te", "Te", "Te", "Te", "Te", "Te", "Te", "Te", "Te", "Te", "Te", "Cu", "Cu", "Cu", "Cu", "Cu", "Cu", "Cu", "Cu", "Cu", "Cu", "Cu", "Cu", "Cu", "Cu", "Te", "Te", "Te", "Te", "Te", "Te", "Te", "Te", "Te", "Te", "Te", "Te", "Te", "Te", "Cu", "Cu", "Cu", "Cu", "Cu", "Cu", "Cu", "Cu", "Cu", "Cu", "Cu", "Cu", "Cu", "Cu"], "cartesian_positions_angstrom": [[-3.161, -4.438, -18.167], [-8.796, -7.811, -18.161], [-8.261, -2.708, -18.106], [-5.967, -6.113, -18.136], [-3.682, -9.519, -18.105], [-5.354, -0.949, -18.104], [-6.581, -11.293, -18.101], [-7.67, -0.011, -15.112], [-6.029, -8.29, -14.468], [-2.001, -3.747, -14.458], [-5.999, -3.806, -14.46], [-10.031, -8.201, -14.449], [-3.38, -0.0, -12.968], [-4.022, -8.083, -12.793], [-0.471, 0.002, -12.816], [-8.022, -8.053, -12.8], [-4.001, -3.981, -12.799], [-8.015, -3.945, -12.796], [-4.013, -6.028, -11.427], [-8.016, -6.003, -11.431], [-4.078, -10.073, -11.371], [-8.079, -1.958, -11.368], [-3.963, -2.009, -11.318], [-7.98, -10.028, -11.32], [-2.001, -6.026, -9.997], [-10.062, -10.096, -9.986], [-6.043, -1.934, -9.98], [-6.016, -6.006, -9.988], [-1.984, -2.037, -9.875], [-6.004, -9.999, -9.873], [-10.024, -8.047, -8.584], [-6.012, -3.985, -8.578], [-2.007, -4.054, -8.506], [-6.026, 0.005, -8.493], [-2.005, 0.002, -8.497], [-6.022, -7.981, -8.504], [-8.008, -4.016, -7.117], [-8.04, -8.02, -7.11], [-3.993, -8.019, -7.119], [-4.025, -4.016, -7.11], [-8.024, -12.038, -7.087], [-4.017, -12.038, -7.08], [-8.026, -6.017, -5.684], [-8.026, -2.014, -5.68], [-4.013, -6.02, -5.685], [-4.014, -2.011, -5.68], [-8.028, -10.026, -5.68], [-4.012, -10.022, -5.68], [-6.02, -10.033, -4.257], [-6.02, -6.02, -4.257], [-10.033, -10.033, -4.257], [-2.007, -6.02, -4.257], [-2.007, -2.007, -4.257], [-6.02, -2.007, -4.257], [-6.02, -8.027, -2.838], [-6.02, -4.013, -2.838], [-10.033, -8.027, -2.838], [-2.007, -4.013, -2.838], [-2.007, 0.0, -2.838], [-6.02, 0.0, -2.838], [-4.013, -12.04, -1.419], [-4.013, -8.027, -1.419], [-8.027, -12.04, -1.419], [-8.027, -8.027, -1.419], [-8.027, -4.013, -1.419], [-4.013, -4.013, -1.419], [-4.013, -10.033, 0.0], [-4.013, -6.02, 0.0], [-8.027, -10.033, 0.0], [-8.027, -6.02, 0.0], [-8.027, -2.007, 0.0], [-4.013, -2.007, 0.0], [-6.02, -2.007, 1.419], [-10.033, -10.033, 1.419], [-2.007, -2.007, 1.419], [-6.02, -10.033, 1.419], [-6.02, -6.02, 1.419], [-2.007, -6.02, 1.419], [-6.02, 0.0, 2.838], [-10.033, -8.027, 2.838], [-2.007, 0.0, 2.838], [-6.02, -8.027, 2.838], [-6.02, -4.013, 2.838], [-2.007, -4.013, 2.838], [-4.013, -4.013, 4.257], [-8.027, -12.04, 4.257], [-8.027, -4.013, 4.257], [-4.013, -12.04, 4.257], [-4.013, -8.027, 4.257], [-8.027, -8.027, 4.257], [-4.017, -2.009, 5.686], [-8.01, -10.03, 5.678], [-8.03, -2.009, 5.686], [-4.033, -10.031, 5.679], [-3.998, -6.019, 5.679], [-8.052, -6.02, 5.677], [-6.027, -6.057, 7.054], [-10.035, -9.985, 7.062], [-6.025, -2.011, 7.111], [-2.011, -2.022, 7.12], [-2.011, -5.981, 7.146], [-6.022, -10.059, 7.145], [-6.034, -4.08, 8.469], [-10.036, -11.975, 8.458], [-10.04, -8.007, 8.531], [-6.023, -8.025, 8.531], [-2.014, -0.044, 8.574], [-2.014, -3.981, 8.614], [-7.983, -0.018, 9.936], [-8.032, -8.005, 9.951], [-4.018, -7.998, 9.959], [-4.069, -0.024, 9.949], [-4.085, -4.032, 9.961], [-7.976, -4.028, 9.976], [-7.286, -1.998, 11.231], [-4.774, -2.018, 11.227], [-4.022, -10.04, 11.349], [-8.042, -10.039, 11.351], [-7.979, -6.033, 11.631], [-4.056, -6.019, 11.637], [-6.033, -10.027, 13.025], [-10.046, -10.061, 13.04], [-1.983, -3.689, 13.458], [-7.885, -1.978, 13.751], [-4.236, -2.157, 13.75], [-3.852, -10.586, 17.269], [-2.676, -0.263, 17.264], [-6.125, -7.114, 17.283], [-9.004, -8.856, 17.256], [-3.29, -5.412, 17.287], [-5.596, -1.991, 17.334], [-8.419, -3.71, 17.318], [-7.282, -5.434, 18.921], [-10.152, -7.139, 18.871], [-4.992, -8.857, 18.866], [-6.728, -0.247, 18.903], [-7.851, -10.574, 18.859], [-1.563, -1.987, 18.898], [-4.405, -3.69, 18.916], [-7.58, -8.004, 19.345], [-10.425, -9.712, 19.339], [-5.291, -11.443, 19.352], [-7.025, -2.849, 19.405], [-4.101, -1.101, 19.356], [-1.855, -4.566, 19.38], [-4.7, -6.273, 19.372], [-8.736, -6.303, 20.961], [-3.562, -8.012, 20.948], [-6.42, -9.714, 20.944], [-8.155, -1.1, 20.971], [-9.282, -11.427, 20.944], [-2.984, -2.826, 20.977], [-5.844, -4.56, 20.98], [-6.143, -7.146, 24.239], [-9.004, -8.882, 24.24], [-3.849, -10.569, 24.27], [-5.555, -1.967, 24.265], [-2.698, -0.243, 24.292], [-8.441, -3.658, 24.239], [-3.269, -5.401, 24.24], [-7.334, -5.429, 25.797], [-10.108, -7.114, 25.808], [-5.006, -8.855, 25.86], [-6.7, -0.244, 25.853], [-7.87, -10.58, 25.893], [-1.545, -1.955, 25.888], [-4.402, -3.685, 25.86], [-7.583, -8.001, 26.304], [-10.415, -9.704, 26.325], [-5.279, -11.42, 26.371], [-7.009, -2.835, 26.309], [-4.131, -1.119, 26.368], [-1.84, -4.54, 26.308], [-4.701, -6.269, 26.294]]}}], "notes_on_the_results": {"notes": ["at electron barriers under 0.28 eV the Fermi level is inside r²SCAN's own conduction band, whose electrons may hold the barrier up", "the search could add or remove atoms at the chemical potentials given, as if from a reservoir, and the interface energy includes what that gained; had the two crystals been their only source, with pure elements left over, the same cells would give 0.27 J/m², or less if those elements reacted in turn", "the learned potential has this contact's own cell up to 4% from r²SCAN's, so its choice of cells, and the strain energy that the interface energy rests on, are less sure"]}, "run_times": ["structure search with the learned potential PET-MAD, 2 runs (161 to 174 atoms): 684 to 731 s each on 16 vCPUs (AMD EPYC).", "r²SCAN relaxation in our DFT code (174 atoms): 221 s on 60 vCPUs (Intel Xeon).", "r²SCAN single point in our DFT code (174 atoms): 1,074 s on 60 vCPUs (Intel Xeon)."]}